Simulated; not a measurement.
{"material": "amorphous Ta₀.₇La₀.₃O₁.₆N₀.₄ on 4H-SiC", "family": "amorphous insulators on GaN and silicon carbide", "design": {"channel": "4H-SiC", "host": "Ta", "guest": "La", "share": 0.3, "nitrogen": 0.2}, "what": "one periodic stack of amorphous Ta₀.₇La₀.₃O₁.₆N₀.₄ and 4H-SiC(0001), with two interfaces", "formula": "La9Ta21C120H24N14O57Si120", "method": "Quenched from the melt with the learned potential PET-MAD, and partly relaxed in r²SCAN with the channel's inner planes held. The barriers use this stack's line-up, HSE06 edges for the channel, and dielectric-dependent PBE0 edges for the vibrating glass. The channel is two mirrored halves, whose backs are capped with hydrogen and face each other across a gap.", "check_against_measurements": {"summary": "Barriers for holes were compared with 18 photoemission values from three groups, mostly of simple oxides on GaN. A change of insulator within one group's values was 0.63 eV off, against 1.03 eV for predicting no change, but among the metal oxides alone it was hardly better than predicting no change. Barriers for electrons failed the same check (1.6 eV off, no better than no change), and oxynitrides, the interface's own dipole and the other properties are unchecked.", "properties": {"barrier for holes": {"bar": "missed, with an error in a change of 0.63 eV, where 0.5 was allowed and predicting no change gives 1.03", "least_change_taken_as_resolved": "0.65 eV"}}, "failed": {"barrier for electrons": "an error in a change of 1.63 eV, against a bar of 0.50 and 1.60 for predicting no change"}}, "known_limit": "Against 12 measured cases on GaN and SiC, ten of this method's conduction edges were within about 0.8 eV, as often high as low. MgO's was about 3 eV too low, and that of an oxide of Al and Ti 1.5 eV too high. So a change in the barrier for electrons between insulators was no better than predicting none.", "caveats": ["By our own rule, a cell is partly crystallised if its cations' strongest Bragg peak is over half a perfect crystal's. Glassy ones have 0.15 to 0.4 of it, and some lie between.", "The hybrid's gaps of these glasses can miss those of real films by about 2 eV either way. Silica's is 9.9 eV against a measured 8.9 (Afanas'ev and Stesmans, 2000), and MgO's barriers on GaN are 2.3 eV for holes and 0.1 for electrons, against a measured 1.2 and 2.8 (Supardan and colleagues, 2019)."], "quench_ps": 13.8, "partly_crystallised": false, "strongest_bragg_peak_of_the_cations": 0.309, "barriers_ev": {"electrons": -0.145, "holes": 1.26}, "r2scan_gap_at_one_k_point_ev": 2.464, "largest_force_left_ev_angstrom": 0.089, "structure_from_learned_potential": {"lattice_angstrom": [[9.228, 5.328, 0.0], [-9.228, 5.328, 0.0], [0.0, 0.0, 44.458]], "sites_fractional": [["Si", 0.9957, 0.4999, 0.6189], ["Si", 0.1667, 0.8342, 0.6149], ["Si", 0.9986, 0.0015, 0.6162], ["Si", 0.1639, 0.3342, 0.6167], ["Si", 0.333, 0.6691, 0.6168], ["Si", 0.3313, 0.1687, 0.6149], ["Si", 0.4989, 0.503, 0.6169], ["Si", 0.6653, 0.8364, 0.616], ["Si", 0.501, 0.0046, 0.6151], ["Si", 0.6621, 0.3364, 0.6168], ["Si", 0.8338, 0.6718, 0.6177], ["Si", 0.8331, 0.1699, 0.6166], ["C", 0.1644, 0.6654, 0.6032], ["C", 0.3328, 0.0023, 0.6014], ["C", 0.164, 0.1678, 0.6023], ["C", 0.3311, 0.5017, 0.603], ["C", 0.4988, 0.8353, 0.602], ["C", 0.497, 0.3356, 0.6019], ["C", 0.6671, 0.6698, 0.603], ["C", 0.8327, 0.0018, 0.6024], ["C", 0.6671, 0.171, 0.6023], ["C", 0.8318, 0.5035, 0.6037], ["C", 0.9997, 0.8358, 0.6025], ["C", 0.9991, 0.3365, 0.6027], ["Si", 0.166, 0.6657, 0.5601], ["Si", 0.3334, 0.0004, 0.5592], ["Si", 0.166, 0.1668, 0.5596], ["Si", 0.3326, 0.5002, 0.5601], ["Si", 0.4997, 0.8334, 0.5596], ["Si", 0.4996, 0.3338, 0.5597], ["Si", 0.667, 0.667, 0.5601], ["Si", 0.8332, 0.0003, 0.5598], ["Si", 0.667, 0.1677, 0.5598], ["Si", 0.8332, 0.5008, 0.5605], ["Si", 0.9996, 0.8336, 0.5598], ["Si", 0.9999, 0.3343, 0.5601], ["C", 0.1667, 0.5, 0.5457], ["C", 0.3333, 0.8333, 0.5457], ["C", 0.1667, 1.0, 0.5457], ["C", 0.3333, 0.3333, 0.5457], ["C", 0.5, 0.6667, 0.5457], ["C", 0.5, 0.1667, 0.5457], ["C", 0.6667, 0.5, 0.5457], ["C", 0.8333, 0.8333, 0.5457], ["C", 0.6667, 1.0, 0.5457], ["C", 0.8333, 0.3333, 0.5457], ["C", 0.0, 0.6667, 0.5457], ["C", 0.0, 0.1667, 0.5457], ["Si", 0.1667, 0.5, 0.5031], ["Si", 0.3333, 0.8333, 0.5031], ["Si", 0.1667, 1.0, 0.5031], ["Si", 0.3333, 0.3333, 0.5031], ["Si", 0.5, 0.6667, 0.5031], ["Si", 0.5, 0.1667, 0.5031], ["Si", 0.6667, 0.5, 0.5031], ["Si", 0.8333, 0.8333, 0.5031], ["Si", 0.6667, 1.0, 0.5031], ["Si", 0.8333, 0.3333, 0.5031], ["Si", 0.0, 0.6667, 0.5031], ["Si", 0.0, 0.1667, 0.5031], ["C", 0.1667, 0.6667, 0.489], ["C", 0.3333, 0.0, 0.489], ["C", 0.1667, 0.1667, 0.489], ["C", 0.3333, 0.5, 0.489], ["C", 0.5, 0.8333, 0.489], ["C", 0.5, 0.3333, 0.489], ["C", 0.6667, 0.6667, 0.489], ["C", 0.8333, 0.0, 0.489], ["C", 0.6667, 0.1667, 0.489], ["C", 0.8333, 0.5, 0.489], ["C", 0.0, 0.8333, 0.489], ["C", 0.0, 0.3333, 0.489], ["Si", 0.1667, 0.6667, 0.4465], ["Si", 0.3333, 0.0, 0.4465], ["Si", 0.1667, 0.1667, 0.4465], ["Si", 0.3333, 0.5, 0.4465], ["Si", 0.5, 0.8333, 0.4465], ["Si", 0.5, 0.3333, 0.4465], ["Si", 0.6667, 0.6667, 0.4465], ["Si", 0.8333, 0.0, 0.4465], ["Si", 0.6667, 0.1667, 0.4465], ["Si", 0.8333, 0.5, 0.4465], ["Si", 0.0, 0.8333, 0.4465], ["Si", 0.0, 0.3333, 0.4465], ["C", 1.0, 0.5, 0.4325], ["C", 0.1667, 0.8333, 0.4325], ["C", 0.0, 0.0, 0.4325], ["C", 0.1667, 0.3333, 0.4325], ["C", 0.3333, 0.6667, 0.4325], ["C", 0.3333, 0.1667, 0.4325], ["C", 0.5, 0.5, 0.4325], ["C", 0.6667, 0.8333, 0.4325], ["C", 0.5, 1.0, 0.4325], ["C", 0.6667, 0.3333, 0.4325], ["C", 0.8333, 0.6667, 0.4325], ["C", 0.8333, 0.1667, 0.4325], ["Si", 1.0, 0.5, 0.3899], ["Si", 0.1667, 0.8333, 0.3899], ["Si", 0.0, 0.0, 0.3899], ["Si", 0.1667, 0.3333, 0.3899], ["Si", 0.3333, 0.6667, 0.3899], ["Si", 0.3333, 0.1667, 0.3899], ["Si", 0.5, 0.5, 0.3899], ["Si", 0.6667, 0.8333, 0.3899], ["Si", 0.5, 1.0, 0.3899], ["Si", 0.6667, 0.3333, 0.3899], ["Si", 0.8333, 0.6667, 0.3899], ["Si", 0.8333, 0.1667, 0.3899], ["C", 0.1667, 0.6667, 0.3757], ["C", 0.3333, 0.0, 0.3757], ["C", 0.1667, 0.1667, 0.3757], ["C", 0.3333, 0.5, 0.3757], ["C", 0.5, 0.8333, 0.3757], ["C", 0.5, 0.3333, 0.3757], ["C", 0.6667, 0.6667, 0.3757], ["C", 0.8333, 0.0, 0.3757], ["C", 0.6667, 0.1667, 0.3757], ["C", 0.8333, 0.5, 0.3757], ["C", 0.0, 0.8333, 0.3757], ["C", 0.0, 0.3333, 0.3757], ["H", 0.1667, 0.6667, 0.3516], ["H", 0.3333, 0.0, 0.3516], ["H", 0.1667, 0.1667, 0.3516], ["H", 0.3333, 0.5, 0.3516], ["H", 0.5, 0.8333, 0.3516], ["H", 0.5, 0.3333, 0.3516], ["H", 0.6667, 0.6667, 0.3516], ["H", 0.8333, 0.0, 0.3516], ["H", 0.6667, 0.1667, 0.3516], ["H", 0.8333, 0.5, 0.3516], ["H", 0.0, 0.8333, 0.3516], ["H", 0.0, 0.3333, 0.3516], ["Si", 0.0038, 0.5019, 0.9995], ["Si", 0.1697, 0.8338, 0.0005], ["Si", 0.0018, 0.9992, 0.9991], ["Si", 0.1707, 0.3381, 0.9998], ["Si", 0.3376, 0.6684, 0.9997], ["Si", 0.3349, 0.1642, 0.0022], ["Si", 0.5029, 0.5005, 0.0004], ["Si", 0.671, 0.8371, 0.0006], ["Si", 0.5028, 1.0, 0.0002], ["Si", 0.6716, 0.3377, 0.0008], ["Si", 0.8382, 0.6708, 0.9996], ["Si", 0.8398, 0.1712, 0.9974], ["C", 0.1706, 0.6682, 0.0137], ["C", 0.336, 0.9986, 0.0146], ["C", 0.1677, 0.1677, 0.0133], ["C", 0.3368, 0.5021, 0.0144], ["C", 0.5034, 0.8347, 0.0146], ["C", 0.5024, 0.3335, 0.0149], ["C", 0.6702, 0.669, 0.0134], ["C", 0.8374, 0.0032, 0.0133], ["C", 0.6706, 0.1686, 0.0129], ["C", 0.8371, 0.5039, 0.0141], ["C", 0.0037, 0.8354, 0.0144], ["C", 0.0031, 0.3351, 0.0139], ["Si", 0.1673, 0.6668, 0.0564], ["Si", 0.3338, 0.9993, 0.057], ["Si", 0.1663, 0.1669, 0.0564], ["Si", 0.3336, 0.5004, 0.0567], ["Si", 0.5005, 0.8334, 0.0568], ["Si", 0.5005, 0.3335, 0.057], ["Si", 0.6673, 0.6671, 0.0565], ["Si", 0.8342, 0.001, 0.0562], ["Si", 0.6677, 0.1669, 0.0561], ["Si", 0.8341, 0.5008, 0.0565], ["Si", 0.0004, 0.8336, 0.0567], ["Si", 0.0003, 0.3334, 0.0563], ["C", 0.1667, 0.5, 0.0707], ["C", 0.3333, 0.8333, 0.0707], ["C", 0.1667, 1.0, 0.0707], ["C", 0.3333, 0.3333, 0.0707], ["C", 0.5, 0.6667, 0.0707], ["C", 0.5, 0.1667, 0.0707], ["C", 0.6667, 0.5, 0.0707], ["C", 0.8333, 0.8333, 0.0707], ["C", 0.6667, 1.0, 0.0707], ["C", 0.8333, 0.3333, 0.0707], ["C", 0.0, 0.6667, 0.0707], ["C", 0.0, 0.1667, 0.0707], ["Si", 0.1667, 0.5, 0.1133], ["Si", 0.3333, 0.8333, 0.1133], ["Si", 0.1667, 1.0, 0.1133], ["Si", 0.3333, 0.3333, 0.1133], ["Si", 0.5, 0.6667, 0.1133], ["Si", 0.5, 0.1667, 0.1133], ["Si", 0.6667, 0.5, 0.1133], ["Si", 0.8333, 0.8333, 0.1133], ["Si", 0.6667, 1.0, 0.1133], ["Si", 0.8333, 0.3333, 0.1133], ["Si", 0.0, 0.6667, 0.1133], ["Si", 0.0, 0.1667, 0.1133], ["C", 0.1667, 0.6667, 0.1275], ["C", 0.3333, 0.0, 0.1275], ["C", 0.1667, 0.1667, 0.1275], ["C", 0.3333, 0.5, 0.1275], ["C", 0.5, 0.8333, 0.1275], ["C", 0.5, 0.3333, 0.1275], ["C", 0.6667, 0.6667, 0.1275], ["C", 0.8333, 0.0, 0.1275], ["C", 0.6667, 0.1667, 0.1275], ["C", 0.8333, 0.5, 0.1275], ["C", 0.0, 0.8333, 0.1275], ["C", 0.0, 0.3333, 0.1275], ["Si", 0.1667, 0.6667, 0.1699], ["Si", 0.3333, 0.0, 0.1699], ["Si", 0.1667, 0.1667, 0.1699], ["Si", 0.3333, 0.5, 0.1699], ["Si", 0.5, 0.8333, 0.1699], ["Si", 0.5, 0.3333, 0.1699], ["Si", 0.6667, 0.6667, 0.1699], ["Si", 0.8333, 0.0, 0.1699], ["Si", 0.6667, 0.1667, 0.1699], ["Si", 0.8333, 0.5, 0.1699], ["Si", 0.0, 0.8333, 0.1699], ["Si", 0.0, 0.3333, 0.1699], ["C", 1.0, 0.5, 0.1839], ["C", 0.1667, 0.8333, 0.1839], ["C", 0.0, 0.0, 0.1839], ["C", 0.1667, 0.3333, 0.1839], ["C", 0.3333, 0.6667, 0.1839], ["C", 0.3333, 0.1667, 0.1839], ["C", 0.5, 0.5, 0.1839], ["C", 0.6667, 0.8333, 0.1839], ["C", 0.5, 1.0, 0.1839], ["C", 0.6667, 0.3333, 0.1839], ["C", 0.8333, 0.6667, 0.1839], ["C", 0.8333, 0.1667, 0.1839], ["Si", 1.0, 0.5, 0.2265], ["Si", 0.1667, 0.8333, 0.2265], ["Si", 0.0, 0.0, 0.2265], ["Si", 0.1667, 0.3333, 0.2265], ["Si", 0.3333, 0.6667, 0.2265], ["Si", 0.3333, 0.1667, 0.2265], ["Si", 0.5, 0.5, 0.2265], ["Si", 0.6667, 0.8333, 0.2265], ["Si", 0.5, 1.0, 0.2265], ["Si", 0.6667, 0.3333, 0.2265], ["Si", 0.8333, 0.6667, 0.2265], ["Si", 0.8333, 0.1667, 0.2265], ["C", 0.1667, 0.6667, 0.2407], ["C", 0.3333, 0.0, 0.2407], ["C", 0.1667, 0.1667, 0.2407], ["C", 0.3333, 0.5, 0.2407], ["C", 0.5, 0.8333, 0.2407], ["C", 0.5, 0.3333, 0.2407], ["C", 0.6667, 0.6667, 0.2407], ["C", 0.8333, 0.0, 0.2407], ["C", 0.6667, 0.1667, 0.2407], ["C", 0.8333, 0.5, 0.2407], ["C", 0.0, 0.8333, 0.2407], ["C", 0.0, 0.3333, 0.2407], ["H", 0.1667, 0.6667, 0.2648], ["H", 0.3333, 0.0, 0.2648], ["H", 0.1667, 0.1667, 0.2648], ["H", 0.3333, 0.5, 0.2648], ["H", 0.5, 0.8333, 0.2648], ["H", 0.5, 0.3333, 0.2648], ["H", 0.6667, 0.6667, 0.2648], ["H", 0.8333, 0.0, 0.2648], ["H", 0.6667, 0.1667, 0.2648], ["H", 0.8333, 0.5, 0.2648], ["H", 0.0, 0.8333, 0.2648], ["H", 0.0, 0.3333, 0.2648], ["O", 0.9589, 0.2829, 0.7108], ["N", 0.5383, 0.7403, 0.7138], ["Ta", 0.6808, 0.9128, 0.733], ["N", 0.3541, 0.6705, 0.9609], ["Ta", 0.4797, 0.3056, 0.942], ["O", 0.8075, 0.2171, 0.8949], ["O", 0.8525, 0.6893, 0.9627], ["O", 0.2185, 0.7565, 0.7516], ["N", 0.9313, 0.5722, 0.7434], ["O", 0.1686, 0.2232, 0.7085], ["N", 0.3508, 0.3305, 0.9163], ["O", 0.1802, 0.4483, 0.9056], ["O", 0.4056, 0.2641, 0.8129], ["O", 0.8648, 0.8816, 0.8294], ["Ta", 0.9079, 0.8371, 0.6876], ["N", 0.6619, 0.4709, 0.784], ["O", 0.643, 0.0193, 0.7041], ["N", 0.5256, 0.9024, 0.7586], ["La", 0.114, 0.6324, 0.6977], ["O", 0.6551, 0.8403, 0.6532], ["La", 0.4199, 0.3664, 0.6925], ["O", 0.325, 0.1569, 0.6523], ["N", 0.2053, 0.4154, 0.8208], ["Ta", 0.6267, 0.3115, 0.8069], ["O", 0.9931, 0.0023, 0.6544], ["O", 0.1647, 0.8377, 0.9631], ["Ta", 0.5038, 0.8304, 0.6791], ["O", 0.1337, 0.9351, 0.7763], ["O", 0.0635, 0.4121, 0.7714], ["O", 0.4866, 0.6727, 0.9126], ["O", 0.3118, 0.7042, 0.86], ["La", 0.858, 0.4236, 0.9243], ["O", 0.0773, 0.8629, 0.7026], ["O", 0.9738, 0.6716, 0.9108], ["O", 0.2288, 0.5183, 0.7217], ["O", 0.3963, 0.012, 0.8674], ["La", 0.6128, 0.79, 0.8633], ["O", 0.5627, 0.9443, 0.9022], ["O", 0.0018, 0.9888, 0.962], ["O", 0.3464, 0.6829, 0.6544], ["Ta", 0.0143, 0.9869, 0.863], ["Ta", 0.2723, 0.8524, 0.8436], ["O", 0.4965, 0.505, 0.6529], ["Ta", 0.3477, 0.4971, 0.9356], ["Ta", 0.0261, 0.4503, 0.8125], ["O", 0.8452, 0.939, 0.8853], ["Ta", 0.2437, 0.2825, 0.7984], ["O", 0.8252, 0.3514, 0.8104], ["O", 0.1813, 0.351, 0.9628], ["N", 0.6629, 0.0329, 0.8418], ["O", 0.4146, 0.1348, 0.7067], ["Ta", 0.6252, 0.9653, 0.7978], ["O", 0.0358, 0.4479, 0.8559], ["La", 0.3907, 0.2589, 0.8696], ["O", 0.8769, 0.7572, 0.7748], ["O", 0.6688, 0.3472, 0.9638], ["N", 0.4954, 0.4842, 0.962], ["O", 0.6491, 0.3366, 0.6531], ["O", 0.1554, 0.3154, 0.6538], ["N", 0.0967, 0.6553, 0.8099], ["O", 0.1051, 0.0903, 0.8212], ["N", 0.3194, 0.3935, 0.7621], ["O", 0.4986, 0.9816, 0.9631], ["O", 0.0742, 0.1582, 0.7708], ["O", 0.5646, 0.2599, 0.9085], ["O", 0.617, 0.2812, 0.8511], ["La", 0.7353, 0.2735, 0.6913], ["N", 0.8472, 0.1738, 0.6549], ["O", 0.9911, 0.4995, 0.6557], ["O", 0.1744, 0.8404, 0.6519], ["O", 0.8532, 0.1793, 0.961], ["O", 0.0791, 0.9652, 0.9063], ["Ta", 0.9564, 0.956, 0.7909], ["O", 0.4157, 0.5021, 0.8624], ["Ta", 0.5162, 0.8366, 0.9402], ["Ta", 0.0521, 0.7234, 0.7732], ["O", 0.5877, 0.148, 0.7838], ["O", 0.5371, 0.7725, 0.8108], ["O", 0.3416, 0.1523, 0.9652], ["O", 0.3433, 0.8526, 0.7002], ["O", 0.777, 0.7213, 0.718], ["Ta", 0.3353, 0.9997, 0.6743], ["O", 0.8786, 0.9918, 0.7056], ["O", 0.0013, 0.5027, 0.9635], ["O", 0.3686, 0.9147, 0.8082], ["N", 0.4949, 0.0045, 0.6542], ["Ta", 0.9928, 0.1771, 0.6791], ["O", 0.1194, 0.1835, 0.8735], ["N", 0.7903, 0.9753, 0.7755], ["O", 0.64, 0.4159, 0.7185], ["La", 0.374, 0.011, 0.7538], ["Ta", 0.1351, 0.3307, 0.7396], ["Ta", 0.6296, 0.1214, 0.8749], ["O", 0.67, 0.848, 0.9628], ["Ta", 0.7505, 0.5629, 0.7464], ["O", 0.8496, 0.7, 0.655], ["Ta", 0.0172, 0.8191, 0.9369], ["La", 0.0049, 0.1625, 0.9243], ["O", 0.1124, 0.877, 0.8514], ["Ta", 0.2371, 0.4992, 0.8643], ["La", 0.3585, 0.6447, 0.7683]]}, "structure_after_r2scan": {"lattice_angstrom": [[9.228, 5.328, 0.0], [-9.228, 5.328, 0.0], [0.0, 0.0, 44.458]], "sites_fractional": [["Si", 0.9957, 0.499, 0.6185], ["Si", 0.1656, 0.8327, 0.6151], ["Si", 0.9969, 0.9986, 0.6163], ["Si", 0.1622, 0.332, 0.6165], ["Si", 0.3305, 0.6666, 0.6164], ["Si", 0.3308, 0.1673, 0.6151], ["Si", 0.4972, 0.5005, 0.6167], ["Si", 0.6637, 0.8341, 0.6156], ["Si", 0.5008, 0.0032, 0.6151], ["Si", 0.6622, 0.3346, 0.6167], ["Si", 0.8313, 0.669, 0.6177], ["Si", 0.8315, 0.1682, 0.6164], ["C", 0.1635, 0.665, 0.6028], ["C", 0.332, 0.0008, 0.6015], ["C", 0.1631, 0.1656, 0.6024], ["C", 0.3296, 0.4996, 0.6029], ["C", 0.4973, 0.8335, 0.6019], ["C", 0.4966, 0.3339, 0.6019], ["C", 0.6655, 0.6676, 0.6028], ["C", 0.8316, 0.9999, 0.6024], ["C", 0.6662, 0.1693, 0.602], ["C", 0.831, 0.5022, 0.6036], ["C", 0.9983, 0.8336, 0.6027], ["C", 0.9982, 0.335, 0.6025], ["Si", 0.1659, 0.6657, 0.5601], ["Si", 0.3334, 0.0002, 0.5593], ["Si", 0.1657, 0.1663, 0.5598], ["Si", 0.3322, 0.4997, 0.5601], ["Si", 0.4994, 0.8332, 0.5596], ["Si", 0.4995, 0.3334, 0.5598], ["Si", 0.6667, 0.6665, 0.5601], ["Si", 0.8332, 1.0, 0.5598], ["Si", 0.6668, 0.1673, 0.5598], ["Si", 0.833, 0.5005, 0.5605], ["Si", 0.9993, 0.8332, 0.5599], ["Si", 0.9997, 0.334, 0.5601], ["C", 0.1667, 0.5, 0.5457], ["C", 0.3333, 0.8333, 0.5457], ["C", 0.1667, 1.0, 0.5457], ["C", 0.3333, 0.3333, 0.5457], ["C", 0.5, 0.6667, 0.5457], ["C", 0.5, 0.1667, 0.5457], ["C", 0.6667, 0.5, 0.5457], ["C", 0.8333, 0.8333, 0.5457], ["C", 0.6667, 1.0, 0.5457], ["C", 0.8333, 0.3333, 0.5457], ["C", 0.0, 0.6667, 0.5457], ["C", 0.0, 0.1667, 0.5457], ["Si", 0.1667, 0.5, 0.5031], ["Si", 0.3333, 0.8333, 0.5031], ["Si", 0.1667, 1.0, 0.5031], ["Si", 0.3333, 0.3333, 0.5031], ["Si", 0.5, 0.6667, 0.5031], ["Si", 0.5, 0.1667, 0.5031], ["Si", 0.6667, 0.5, 0.5031], ["Si", 0.8333, 0.8333, 0.5031], ["Si", 0.6667, 1.0, 0.5031], ["Si", 0.8333, 0.3333, 0.5031], ["Si", 0.0, 0.6667, 0.5031], ["Si", 0.0, 0.1667, 0.5031], ["C", 0.1667, 0.6667, 0.489], ["C", 0.3333, 0.0, 0.489], ["C", 0.1667, 0.1667, 0.489], ["C", 0.3333, 0.5, 0.489], ["C", 0.5, 0.8333, 0.489], ["C", 0.5, 0.3333, 0.489], ["C", 0.6667, 0.6667, 0.489], ["C", 0.8333, 0.0, 0.489], ["C", 0.6667, 0.1667, 0.489], ["C", 0.8333, 0.5, 0.489], ["C", 0.0, 0.8333, 0.489], ["C", 0.0, 0.3333, 0.489], ["Si", 0.1667, 0.6667, 0.4465], ["Si", 0.3333, 0.0, 0.4465], ["Si", 0.1667, 0.1667, 0.4465], ["Si", 0.3333, 0.5, 0.4465], ["Si", 0.5, 0.8333, 0.4465], ["Si", 0.5, 0.3333, 0.4465], ["Si", 0.6667, 0.6667, 0.4465], ["Si", 0.8333, 0.0, 0.4465], ["Si", 0.6667, 0.1667, 0.4465], ["Si", 0.8333, 0.5, 0.4465], ["Si", 0.0, 0.8333, 0.4465], ["Si", 0.0, 0.3333, 0.4465], ["C", 1.0, 0.5, 0.4325], ["C", 0.1667, 0.8333, 0.4325], ["C", 0.0, 0.0, 0.4325], ["C", 0.1667, 0.3333, 0.4325], ["C", 0.3333, 0.6667, 0.4325], ["C", 0.3333, 0.1667, 0.4325], ["C", 0.5, 0.5, 0.4325], ["C", 0.6667, 0.8333, 0.4325], ["C", 0.5, 1.0, 0.4325], ["C", 0.6667, 0.3333, 0.4325], ["C", 0.8333, 0.6667, 0.4325], ["C", 0.8333, 0.1667, 0.4325], ["Si", 1.0, 0.5, 0.3899], ["Si", 0.1667, 0.8333, 0.3899], ["Si", 0.0, 0.0, 0.3899], ["Si", 0.1667, 0.3333, 0.3899], ["Si", 0.3333, 0.6667, 0.3899], ["Si", 0.3333, 0.1667, 0.3899], ["Si", 0.5, 0.5, 0.3899], ["Si", 0.6667, 0.8333, 0.3899], ["Si", 0.5, 1.0, 0.3899], ["Si", 0.6667, 0.3333, 0.3899], ["Si", 0.8333, 0.6667, 0.3899], ["Si", 0.8333, 0.1667, 0.3899], ["C", 0.1667, 0.6667, 0.3757], ["C", 0.3333, 0.0, 0.3757], ["C", 0.1667, 0.1667, 0.3757], ["C", 0.3333, 0.5, 0.3757], ["C", 0.5, 0.8333, 0.3757], ["C", 0.5, 0.3333, 0.3757], ["C", 0.6667, 0.6667, 0.3757], ["C", 0.8333, 0.0, 0.3757], ["C", 0.6667, 0.1667, 0.3757], ["C", 0.8333, 0.5, 0.3757], ["C", 0.0, 0.8333, 0.3757], ["C", 0.0, 0.3333, 0.3757], ["H", 0.1667, 0.6667, 0.3516], ["H", 0.3333, 0.0, 0.3516], ["H", 0.1667, 0.1667, 0.3516], ["H", 0.3333, 0.5, 0.3516], ["H", 0.5, 0.8333, 0.3516], ["H", 0.5, 0.3333, 0.3516], ["H", 0.6667, 0.6667, 0.3516], ["H", 0.8333, 0.0, 0.3516], ["H", 0.6667, 0.1667, 0.3516], ["H", 0.8333, 0.5, 0.3516], ["H", 0.0, 0.8333, 0.3516], ["H", 0.0, 0.3333, 0.3516], ["Si", 0.0021, 0.4996, 0.9996], ["Si", 0.1683, 0.8313, 0.0005], ["Si", 0.0008, 0.9968, 0.9991], ["Si", 0.1688, 0.3353, 1.0], ["Si", 0.3356, 0.6655, 0.9998], ["Si", 0.3335, 0.1616, 0.0022], ["Si", 0.5017, 0.4978, 0.0004], ["Si", 0.6696, 0.8348, 0.0005], ["Si", 0.5013, 0.9975, 0.0001], ["Si", 0.6703, 0.3353, 0.0009], ["Si", 0.8361, 0.6684, 1.0], ["Si", 0.8392, 0.1695, 0.9973], ["C", 0.1692, 0.6662, 0.0138], ["C", 0.3347, 0.9964, 0.0146], ["C", 0.1668, 0.1656, 0.0133], ["C", 0.3356, 0.4996, 0.0144], ["C", 0.5023, 0.8327, 0.0146], ["C", 0.5012, 0.3311, 0.0149], ["C", 0.6685, 0.667, 0.0135], ["C", 0.8364, 0.0013, 0.0131], ["C", 0.6696, 0.1663, 0.0127], ["C", 0.8357, 0.5018, 0.0142], ["C", 0.0026, 0.8332, 0.0144], ["C", 0.002, 0.3333, 0.0139], ["Si", 0.1671, 0.6664, 0.0564], ["Si", 0.3335, 0.9988, 0.0569], ["Si", 0.166, 0.1664, 0.0564], ["Si", 0.3335, 0.5, 0.0566], ["Si", 0.5002, 0.833, 0.0567], ["Si", 0.5002, 0.333, 0.057], ["Si", 0.6669, 0.6667, 0.0564], ["Si", 0.834, 0.0006, 0.056], ["Si", 0.6675, 0.1664, 0.056], ["Si", 0.8339, 0.5005, 0.0565], ["Si", 0.0003, 0.8332, 0.0566], ["Si", 0.0001, 0.333, 0.0562], ["C", 0.1667, 0.5, 0.0707], ["C", 0.3333, 0.8333, 0.0707], ["C", 0.1667, 1.0, 0.0707], ["C", 0.3333, 0.3333, 0.0707], ["C", 0.5, 0.6667, 0.0707], ["C", 0.5, 0.1667, 0.0707], ["C", 0.6667, 0.5, 0.0707], ["C", 0.8333, 0.8333, 0.0707], ["C", 0.6667, 1.0, 0.0707], ["C", 0.8333, 0.3333, 0.0707], ["C", 0.0, 0.6667, 0.0707], ["C", 0.0, 0.1667, 0.0707], ["Si", 0.1667, 0.5, 0.1133], ["Si", 0.3333, 0.8333, 0.1133], ["Si", 0.1667, 1.0, 0.1133], ["Si", 0.3333, 0.3333, 0.1133], ["Si", 0.5, 0.6667, 0.1133], ["Si", 0.5, 0.1667, 0.1133], ["Si", 0.6667, 0.5, 0.1133], ["Si", 0.8333, 0.8333, 0.1133], ["Si", 0.6667, 1.0, 0.1133], ["Si", 0.8333, 0.3333, 0.1133], ["Si", 0.0, 0.6667, 0.1133], ["Si", 0.0, 0.1667, 0.1133], ["C", 0.1667, 0.6667, 0.1275], ["C", 0.3333, 0.0, 0.1275], ["C", 0.1667, 0.1667, 0.1275], ["C", 0.3333, 0.5, 0.1275], ["C", 0.5, 0.8333, 0.1275], ["C", 0.5, 0.3333, 0.1275], ["C", 0.6667, 0.6667, 0.1275], ["C", 0.8333, 0.0, 0.1275], ["C", 0.6667, 0.1667, 0.1275], ["C", 0.8333, 0.5, 0.1275], ["C", 0.0, 0.8333, 0.1275], ["C", 0.0, 0.3333, 0.1275], ["Si", 0.1667, 0.6667, 0.1699], ["Si", 0.3333, 0.0, 0.1699], ["Si", 0.1667, 0.1667, 0.1699], ["Si", 0.3333, 0.5, 0.1699], ["Si", 0.5, 0.8333, 0.1699], ["Si", 0.5, 0.3333, 0.1699], ["Si", 0.6667, 0.6667, 0.1699], ["Si", 0.8333, 0.0, 0.1699], ["Si", 0.6667, 0.1667, 0.1699], ["Si", 0.8333, 0.5, 0.1699], ["Si", 0.0, 0.8333, 0.1699], ["Si", 0.0, 0.3333, 0.1699], ["C", 1.0, 0.5, 0.1839], ["C", 0.1667, 0.8333, 0.1839], ["C", 0.0, 0.0, 0.1839], ["C", 0.1667, 0.3333, 0.1839], ["C", 0.3333, 0.6667, 0.1839], ["C", 0.3333, 0.1667, 0.1839], ["C", 0.5, 0.5, 0.1839], ["C", 0.6667, 0.8333, 0.1839], ["C", 0.5, 1.0, 0.1839], ["C", 0.6667, 0.3333, 0.1839], ["C", 0.8333, 0.6667, 0.1839], ["C", 0.8333, 0.1667, 0.1839], ["Si", 1.0, 0.5, 0.2265], ["Si", 0.1667, 0.8333, 0.2265], ["Si", 0.0, 0.0, 0.2265], ["Si", 0.1667, 0.3333, 0.2265], ["Si", 0.3333, 0.6667, 0.2265], ["Si", 0.3333, 0.1667, 0.2265], ["Si", 0.5, 0.5, 0.2265], ["Si", 0.6667, 0.8333, 0.2265], ["Si", 0.5, 1.0, 0.2265], ["Si", 0.6667, 0.3333, 0.2265], ["Si", 0.8333, 0.6667, 0.2265], ["Si", 0.8333, 0.1667, 0.2265], ["C", 0.1667, 0.6667, 0.2407], ["C", 0.3333, 0.0, 0.2407], ["C", 0.1667, 0.1667, 0.2407], ["C", 0.3333, 0.5, 0.2407], ["C", 0.5, 0.8333, 0.2407], ["C", 0.5, 0.3333, 0.2407], ["C", 0.6667, 0.6667, 0.2407], ["C", 0.8333, 0.0, 0.2407], ["C", 0.6667, 0.1667, 0.2407], ["C", 0.8333, 0.5, 0.2407], ["C", 0.0, 0.8333, 0.2407], ["C", 0.0, 0.3333, 0.2407], ["H", 0.1667, 0.6667, 0.2648], ["H", 0.3333, 0.0, 0.2648], ["H", 0.1667, 0.1667, 0.2648], ["H", 0.3333, 0.5, 0.2648], ["H", 0.5, 0.8333, 0.2648], ["H", 0.5, 0.3333, 0.2648], ["H", 0.6667, 0.6667, 0.2648], ["H", 0.8333, 0.0, 0.2648], ["H", 0.6667, 0.1667, 0.2648], ["H", 0.8333, 0.5, 0.2648], ["H", 0.0, 0.8333, 0.2648], ["H", 0.0, 0.3333, 0.2648], ["O", 0.9523, 0.2721, 0.7108], ["N", 0.5263, 0.7174, 0.7104], ["Ta", 0.6745, 0.8798, 0.7321], ["N", 0.3512, 0.6644, 0.9609], ["Ta", 0.4769, 0.3005, 0.9421], ["O", 0.8034, 0.206, 0.8943], ["O", 0.8467, 0.6852, 0.9629], ["O", 0.2101, 0.7355, 0.7513], ["N", 0.9238, 0.5611, 0.7423], ["O", 0.1632, 0.2121, 0.7078], ["N", 0.3475, 0.3237, 0.9162], ["O", 0.1784, 0.4379, 0.9055], ["O", 0.4012, 0.2437, 0.8118], ["O", 0.8604, 0.8684, 0.83], ["Ta", 0.9012, 0.8299, 0.6879], ["N", 0.6543, 0.4429, 0.782], ["O", 0.6376, 0.9981, 0.7056], ["N", 0.5187, 0.8681, 0.759], ["La", 0.1128, 0.6211, 0.6973], ["O", 0.6527, 0.8353, 0.6526], ["La", 0.4142, 0.3652, 0.6923], ["O", 0.3259, 0.1556, 0.6525], ["N", 0.2041, 0.4006, 0.8201], ["Ta", 0.6173, 0.2849, 0.8059], ["O", 0.9909, 0.9967, 0.6547], ["O", 0.1633, 0.8318, 0.9629], ["Ta", 0.5, 0.8204, 0.6786], ["O", 0.1283, 0.9158, 0.776], ["O", 0.0521, 0.3885, 0.7718], ["O", 0.4822, 0.6645, 0.913], ["O", 0.3053, 0.6888, 0.8601], ["La", 0.8526, 0.4096, 0.9252], ["O", 0.0649, 0.8478, 0.7034], ["O", 0.9681, 0.6602, 0.9117], ["O", 0.2219, 0.5021, 0.7223], ["O", 0.3914, 0.0005, 0.8669], ["La", 0.609, 0.7775, 0.864], ["O", 0.5575, 0.9343, 0.9015], ["O", 0.0007, 0.9841, 0.9619], ["O", 0.3383, 0.6775, 0.654], ["Ta", 0.0112, 0.9736, 0.8632], ["Ta", 0.2679, 0.8382, 0.8438], ["O", 0.4934, 0.5006, 0.6527], ["Ta", 0.3441, 0.4902, 0.9361], ["Ta", 0.017, 0.4274, 0.8128], ["O", 0.8429, 0.9312, 0.8856], ["Ta", 0.2394, 0.2643, 0.7982], ["O", 0.817, 0.3324, 0.8098], ["O", 0.1777, 0.3455, 0.9628], ["N", 0.6557, 0.0183, 0.8409], ["O", 0.4211, 0.1307, 0.7071], ["Ta", 0.6228, 0.9443, 0.7971], ["O", 0.0308, 0.4238, 0.8558], ["La", 0.3901, 0.2489, 0.8696], ["O", 0.8699, 0.7341, 0.7779], ["O", 0.6667, 0.3435, 0.9639], ["N", 0.4932, 0.4789, 0.9618], ["O", 0.6516, 0.3319, 0.653], ["O", 0.1512, 0.3115, 0.6536], ["N", 0.0917, 0.6322, 0.8092], ["O", 0.0997, 0.0739, 0.8211], ["N", 0.3143, 0.3788, 0.7621], ["O", 0.4954, 0.9761, 0.963], ["O", 0.0711, 0.1404, 0.7704], ["O", 0.5651, 0.259, 0.9083], ["O", 0.6116, 0.2662, 0.8503], ["La", 0.7187, 0.2537, 0.6915], ["N", 0.8424, 0.169, 0.6547], ["O", 0.9933, 0.499, 0.6551], ["O", 0.1749, 0.8406, 0.6521], ["O", 0.8536, 0.1775, 0.9607], ["O", 0.075, 0.9528, 0.9061], ["Ta", 0.9513, 0.9378, 0.7912], ["O", 0.4153, 0.4919, 0.8619], ["Ta", 0.5122, 0.8306, 0.9403], ["Ta", 0.0462, 0.7053, 0.7734], ["O", 0.5835, 0.1223, 0.7826], ["O", 0.5347, 0.7539, 0.8122], ["O", 0.339, 0.1476, 0.9652], ["O", 0.3402, 0.8483, 0.7001], ["O", 0.7725, 0.7337, 0.7225], ["Ta", 0.3385, 0.9982, 0.674], ["O", 0.8731, 0.9856, 0.7044], ["O", 0.9992, 0.4996, 0.9636], ["O", 0.3599, 0.8917, 0.8077], ["N", 0.4979, 0.0048, 0.6543], ["Ta", 0.9876, 0.171, 0.6785], ["O", 0.1189, 0.1718, 0.8731], ["N", 0.7869, 0.9541, 0.7748], ["O", 0.6398, 0.424, 0.7158], ["La", 0.3715, 0.9862, 0.7523], ["Ta", 0.1283, 0.3149, 0.7397], ["Ta", 0.6256, 0.108, 0.8743], ["O", 0.6665, 0.843, 0.9627], ["Ta", 0.7451, 0.5544, 0.7465], ["O", 0.8428, 0.6945, 0.6552], ["Ta", 0.0125, 0.8093, 0.9376], ["La", 0.0031, 0.1525, 0.924], ["O", 0.1052, 0.8589, 0.8512], ["Ta", 0.2343, 0.4841, 0.8642], ["La", 0.3397, 0.6223, 0.7732]]}, "definitions": "The barrier for holes is the channel's valence edge less the insulator's, and that for electrons is the insulator's conduction edge less the channel's. By our own rule, the glass's valence edge passes over one filled level for every 20 anions, which in oxides usually puts it 0.2 to 0.7 eV under the highest, and with nitrogen can put it further. Its conduction edge passes over up to as many empty levels that are spread over fewer than ten atoms.", "run_times": ["r²SCAN and HSE06 on the channel's crystal (8 atoms): 8 s on 16 vCPUs (Intel Xeon).", "melt, quench and vibrations of the glass with PET-MAD, 6 runs (99 atoms): 1,516 to 1,708 s each on 4 vCPUs (AMD EPYC).", "r²SCAN relaxation of the glass in the DFT code, 6 runs (99 atoms): 224 to 492 s each on 16 vCPUs (AMD EPYC, Intel Xeon).", "levels of the glass in the DFT code, once with HSE06 and twice with dielectric-dependent PBE0, 6 runs (99 atoms): 242 to 679 s each on 16 vCPUs (AMD EPYC, Intel Xeon).", "melt and quench of the insulator on the channel with PET-MAD, 10 runs (269 atoms): 747 to 1,552 s each on 16 vCPUs (AMD EPYC, Intel Xeon).", "r²SCAN relaxation of the stack in the DFT code, 10 runs (365 atoms): 240 to 671 s each on 16 vCPUs (AMD EPYC, Intel Xeon)."]}